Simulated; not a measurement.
{"formula": "MoTeO6", "space_group": "R-3", "property": "point defect", "of": {"defect": "interstitial H"}, "method": {"name": "DD-RSH-CAM supercell at one k-point, with the atoms held where r²SCAN left them after a search in PBEsol, and corrected for its size", "program": "VASP 6.6.1, with our DFT code for the band gap and the permittivities, and pydefect 0.10.1 for the correction"}, "notes": ["Charges from +1 to −1 were calculated, in a supercell of 64 atoms whose images lie 10.1 Å apart. There, at one mean-value k-point, away from Γ, VASP relaxed ten defect structures with PBEsol, and then, with r²SCAN, the best at each charge that the defect held. A relaxation stops, often at its first step in the second functional, once it is predicted to gain under 4 meV more in the first or 8 meV in the second, and that gain is counted. One that runs out of steps may have up to 50 meV left. The size correction (after Kumagai and Oba) uses a static permittivity of 50 to 61 by axis.", "Only its likeliest places were calculated, so a lower one may have been missed. Only the nearest neighbours are listed, so longer bonds may be left out.", "The remaining notes are on the crystal's structure and ground state.", "The gap in r²SCAN is typically 20 to 30% too narrow, by our tests."], "caution": "Some of these results are doubtful; see the notes after them.", "values": {"host_band_gap_eV": 3.47, "stable_charges": [1, -1], "transition_levels": [{"charges": "+1/-1", "above_valence_band_eV": 3.29, "below_conduction_band_eV": 0.17}]}, "structure": {"cell": {"a": 5.05, "c": 13.12}, "sites": [["Mo", "3a", 0, 0, 0], ["Te", "3b", 0, 0, 0.5], ["O", "18f", -0.0002, 0.3927, 0.2506]], "relaxed_in": "r²SCAN", "starting_structure": "a calculated one from the Alexandria database"}, "ground_state": {"method": "r²SCAN", "program": "our DFT code", "energy_above_hull_meV_per_atom": 56, "magnetic_order": "none"}, "notes_on_the_results": {"notes": ["VASP then ran DD-RSH-CAM on two of the defect's structures and on the perfect cell, with the atoms held. Those are the states that were stable in r²SCAN or might become so, and the hybrid hasn't tested any other charge. The valence-band top is the perfect cell's highest level, moved by r²SCAN's step from its k-point to the true top, and the gap of 3.5 eV is DD-RSH-CAM's by our DFT code. These values leave out spin–orbit coupling, which hardly changes the ground state's gap. DD-RSH-CAM's share of exact exchange falls from 100% at short range to 16% at long range, which is the inverse of the crystal's electronic permittivity, and is half way between at 0.4 Å. Where a band edge is made of d levels whose shell isn't full, DD-RSH-CAM's gap can be far too wide: by 1 to 3 eV in the monoxides from MnO to NiO (Liu et al., 2020, J. Phys.: Condens. Matter 32, 015502). In our tests it is 0.7 eV too wide in TiO₂, whose shell is empty, and in LiCoO₂, whose cobalt has no moment, it is 6.5 eV where HSE06 gives 4.2.", "As the Fermi level rises through the gap, the defect's charge goes from +1 to −1. (+1/−1) lies 3.29 eV above the valence-band top and 0.17 eV below the conduction-band bottom. It takes more than one electron at once (negative U), and there the charge 0 lies 0.17 eV higher by a hydrogen-like estimate.", "Counting from the valence-band top, the study from r²SCAN's energies, in HSE06's gap of 2.9 eV, has (+1/−1) at 2.73 eV. That puts (+1/−1) 0.14 eV below HSE06's conduction-band bottom.", "At a charge of +1, it has 1 O at 1.06 Å. At a charge of −1, it has 1 O at 1.06 Å.", "At a charge of −1, DD-RSH-CAM leaves a force of 1.4 eV/Å, net of any in the perfect cell, on an atom, so that state might gain up to some tenths of an eV by relaxing."], "on_the_method": {"known_error": "This sort of defect wasn't checked systematically, but donors' levels deeper than 0.1 eV were 0.4 eV from measured ones on average, and anion vacancies' 0.2 eV."}}, "run_times": {"this_property": ["Our DFT code, r²SCAN DFPT permittivity and Born charges with their ground state (8 atoms, 162 k-points, further k-points of its own for the field's response): 12 s on 16 vCPUs (AMD EPYC).", "Our DFT code, RPA@r²SCAN dielectric matrix at one q-point with its ground state (8 atoms, 9 k-points, 867 empty bands, 150 eV screening cutoff): 19 s on 4 vCPUs (Intel Xeon).", "Our DFT code, DD-RSH-CAM single point (8 atoms, 98 k-points): 28 s on 16 vCPUs (Intel Xeon).", "Our DFT code, DD-RSH-CAM's screened stand-in single point with band energies (8 atoms, 98 k-points, bands at 3 k-points): 54 s on 16 vCPUs (Intel Xeon).", "Our DFT code, r²SCAN single point (8 atoms, 98 k-points): 6 s on 4 vCPUs (Intel Xeon).", "Our DFT code, HSE06 single point with band energies (8 atoms, 98 k-points, bands at 3 k-points): 28 s on 16 vCPUs (Intel Xeon).", "Our DFT code, r²SCAN single point with band energies (8 atoms, 6×6×6 k-mesh, bands at 4 k-points): 7 s on 4 vCPUs (Intel Xeon).", "Our DFT code, r²SCAN DFPT Γ-point phonons, permittivity and Born charges with their ground state (8 atoms, 162 k-points, further k-points of its own for the field's response): 69 s on 16 vCPUs (Intel Xeon).", "pydefect, finite-size charge corrections, 13 runs: 2 to 3 s each on 4 vCPUs, summing to 29 s.", "Its runs, timed or not, include those on the perfect crystal, and the semilocal search for the defect's structures."]}}